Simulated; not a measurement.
{"formula": "Ti3NbSn2", "space_group": "P-3m1", "property": "Mössbauer parameters", "of": {"nucleus": "119Sn"}, "method": {"name": "r²SCAN", "program": "dft", "known_error": "In our tests its isomer shifts missed 27 measured ones by 0.12 mm/s on average, and its splittings were typically a quarter off, and too large for tin(II)."}, "notes": ["The parameters are for atoms at rest. Velocities are for the γ ray of 23.87 keV. The splitting has the sign of eQVzz, for the excited level's tabulated quadrupole moment Q of −132 mb (Stone, IAEA, INDC(NDS)-0833, 2021).", "The hyperfine field rests on the calculated magnetic order, leaves out its orbital and dipolar parts, and isn't given as a value. At Sb in Pd₂MnSb it was 15% too large (Phys. Rev. C 13, OSTI 7362589).", "The isomer shift is against CaSnO₃ or SnO₂, from the density at the nucleus by a straight line that is fitted to the measured shifts of 27 sites. How well it ranks similar crystals hasn't been tested.", "Spin–orbit coupling is left out, which can move the gradients at and beside Sn. In our tests it moved some heavy elements' by next to nothing, and Bi's in Bi₂Se₃ by over half.", "The gradients are those of the magnetic state, whose order, uneven filling of the orbitals or slight distortion can give a site a gradient or an asymmetry that the structure's symmetry forbids."], "caution": "The crystal's structure or ground state is in some doubt; see the notes after the results.", "structure": {"cell": {"a": 4.698, "c": 5.711}, "sites": [["Ti", "1a", 0, 0, 0], ["Ti", "2d", "1/3", "2/3", 0.2986], ["Nb", "1b", 0, 0, 0.5], ["Sn", "2d", "1/3", "2/3", 0.7822]], "relaxed_in": "r²SCAN", "starting_structure": "a guess, made by putting other elements into another crystal's structure, and relaxing or resizing it with learned potentials"}, "values": {"sites": {"Sn": {"isomer_shift_mm_per_s": 1.58, "quadrupole_splitting_mm_per_s": -0.31, "Vzz_1e21_V_per_m2": 3.79, "asymmetry": 0, "Vzz_axis": "along c (towards a neighbouring Ti)", "contact_hyperfine_field_T": null}}}, "ground_state": {"method": "r²SCAN", "program": "dft", "energy_above_hull_meV_per_atom": 0, "magnetic_order": "antiferromagnetic"}, "notes_on_the_results": {"notes": ["At Sn the calculation gives a contact hyperfine field of size 1.2 T.", "By Löwdin's projections, Sn's valence shell holds 1.33 s and 3.24 p electrons, of which the p orbital along the axis of Vzz holds 1.05 electrons, and the two across it 1.10 each on average. These counts move charge from anions to cations, so they compare only between sites with like neighbours, and to about 0.03 electron. In our tests an imbalance of under 0.2 electron followed the gradient poorly. In a few test crystals an s electron was worth about +3.6 mm/s of shift, and a p electron −0.4.", "The remaining notes are on the crystal's structure and ground state.", "Only some starts reach its moments, and DFT often gives such a metal moments that the real one lacks, so this one's may not be real."]}, "run_times": {"this_property": ["r²SCAN single point with electric field gradients, 2 runs (12 atoms, spin-polarised): 23 s (540 k-points) and 46 s (1,125 k-points) on 16 vCPUs (AMD EPYC).", "r²SCAN single point (12 atoms, 540 k-points, spin-polarised): 27 s on 16 vCPUs (AMD EPYC).", "Together these used 26 vCPU-minutes."]}}